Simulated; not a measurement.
{"formula": "YCuW2O8", "space_group": "P2/c", "property": "infrared spectrum", "method": {"name": "r²SCAN, from the harmonic vibrations at Γ and the Born charges", "program": "dft", "known_error": "In our tests of r²SCAN on 200 measured infrared and Raman lines of 41 crystals, half of the frequencies were within 1.6% and nine in ten within 7%, soft ones worst, but no intensity was compared with a measurement."}, "notes": ["By symmetry, the optical modes are 17Ag + 19Bg, seen in Raman spectra alone; and 16Au + 17Bu, seen in infrared spectra alone.", "Only a few kinds of bond are examined in naming a mode's motion, so it may also stretch others.", "The lines are at their harmonic, transverse frequencies. Stability away from Γ wasn't calculated. Intensities are areas, averaged over directions and for a mole of the formula as it's written. A relative one has the largest as 100, and is null where symmetry forbids the line. Brackets give the direction of the field that is absorbed. Only the main shares of the kinetic energy are given.", "The values leave out spin–orbit coupling.", "The remaining notes are on the crystal's structure and ground state.", "r²SCAN binds monovalent Cu in oxides too weakly against divalent Cu and the metal, by about 0.1 eV for each Cu atom in our test against measurement. So it makes Cu₂O unstable against CuO and Cu, though the real one is stable.", "r²SCAN puts Cu's and Ag's filled d levels too high, so such a compound's gap is typically 0.8 to 1.5 eV too narrow, and can close."], "caution": "Some of these results are doubtful; see the notes after them.", "values": {"infrared_active_lines": 33, "strongest_line_cm-1": 760, "its_intensity_km_per_mol": 2581, "total_intensity_km_per_mol": 11349, "highest_polar_longitudinal_frequency_cm-1": 889, "lines": [{"frequency_cm-1": 31, "symmetry": "Bu (⊥ b)", "relative_intensity": 0, "raman_active": false, "kinetic_energy": "W 52%, O 32%", "motion": "shifts W₂O₈ groups"}, {"frequency_cm-1": 46, "symmetry": "Au (∥ b)", "relative_intensity": 2, "raman_active": false, "kinetic_energy": "W 64%, O 24%", "motion": "shifts W₂O₈ groups"}, {"frequency_cm-1": 68, "symmetry": "Ag", "relative_intensity": null, "raman_active": true, "kinetic_energy": "Cu 90%"}, {"frequency_cm-1": 71, "symmetry": "Bg", "relative_intensity": null, "raman_active": true, "kinetic_energy": "W 52%, Y 20%, Cu 17%"}, {"frequency_cm-1": 72, "symmetry": "Au (∥ b)", "relative_intensity": 0, "raman_active": false, "kinetic_energy": "Cu 82%"}, {"frequency_cm-1": 92, "symmetry": "Ag", "relative_intensity": null, "raman_active": true, "kinetic_energy": "W 47%, Y 36%"}, {"frequency_cm-1": 104, "symmetry": "Bg", "relative_intensity": null, "raman_active": true, "kinetic_energy": "Cu 78%"}, {"frequency_cm-1": 112, "symmetry": "Bu (⊥ b)", "relative_intensity": 0, "raman_active": false, "kinetic_energy": "Cu 79%"}, {"frequency_cm-1": 115, "symmetry": "Ag", "relative_intensity": null, "raman_active": true, "kinetic_energy": "W 73%"}, {"frequency_cm-1": 122, "symmetry": "Bg", "relative_intensity": null, "raman_active": true, "kinetic_energy": "Y 35%, Cu 26%, W 21%"}, {"frequency_cm-1": 125, "symmetry": "Au (∥ b)", "relative_intensity": 0, "raman_active": false, "kinetic_energy": "W 67%, O 25%", "motion": "shifts W₂O₈ groups"}, {"frequency_cm-1": 126, "symmetry": "Bu (⊥ b)", "relative_intensity": 6, "raman_active": false, "kinetic_energy": "Y 34%, W 33%, O 28%"}, {"frequency_cm-1": 140, "symmetry": "Bg", "relative_intensity": null, "raman_active": true, "kinetic_energy": "W 40%, O 31%, Cu 24%"}, {"frequency_cm-1": 153, "symmetry": "Bu (⊥ b)", "relative_intensity": 0, "raman_active": false, "kinetic_energy": "Cu 75%"}, {"frequency_cm-1": 153, "symmetry": "Bg", "relative_intensity": null, "raman_active": true, "kinetic_energy": "W 40%, O 35%, Y 17%", "motion": "turns W₂O₈ groups"}, {"frequency_cm-1": 159, "symmetry": "Au (∥ b)", "relative_intensity": 5, "raman_active": false, "kinetic_energy": "Y 64%, W 26%"}, {"frequency_cm-1": 160, "symmetry": "Ag", "relative_intensity": null, "raman_active": true, "kinetic_energy": "O 62%, W 33%", "motion": "turns W₂O₈ groups"}, {"frequency_cm-1": 169, "symmetry": "Bg", "relative_intensity": null, "raman_active": true, "kinetic_energy": "W 36%, Cu 33%, O 27%"}, {"frequency_cm-1": 185, "symmetry": "Ag", "relative_intensity": null, "raman_active": true, "kinetic_energy": "O 40%, W 29%, Y 27%"}, {"frequency_cm-1": 187, "symmetry": "Bu (⊥ b)", "relative_intensity": 9, "raman_active": false, "kinetic_energy": "Y 67%, O 23%"}, {"frequency_cm-1": 209, "symmetry": "Bg", "relative_intensity": null, "raman_active": true, "kinetic_energy": "O 65%, W 28%"}, {"frequency_cm-1": 215, "symmetry": "Bg", "relative_intensity": null, "raman_active": true, "kinetic_energy": "Y 70%, O 28%"}, {"frequency_cm-1": 226, "symmetry": "Bu (⊥ b)", "relative_intensity": 12, "raman_active": false, "kinetic_energy": "O 80%, W 15%", "motion": "bends W₂O₈ groups"}, {"frequency_cm-1": 227, "symmetry": "Ag", "relative_intensity": null, "raman_active": true, "kinetic_energy": "O 88%", "motion": "bends W₂O₈ groups"}, {"frequency_cm-1": 230, "symmetry": "Au (∥ b)", "relative_intensity": 2, "raman_active": false, "kinetic_energy": "O 88%", "motion": "bends W₂O₈ groups"}, {"frequency_cm-1": 232, "symmetry": "Ag", "relative_intensity": null, "raman_active": true, "kinetic_energy": "W 68%, O 28%", "motion": "bends W₂O₈ groups"}, {"frequency_cm-1": 258, "symmetry": "Bu (⊥ b)", "relative_intensity": 16, "raman_active": false, "kinetic_energy": "O 89%", "motion": "bends W₂O₈ groups"}, {"frequency_cm-1": 261, "symmetry": "Bg", "relative_intensity": null, "raman_active": true, "kinetic_energy": "W 40%, O 40%", "motion": "bends W₂O₈ groups"}, {"frequency_cm-1": 265, "symmetry": "Au (∥ b)", "relative_intensity": 5, "raman_active": false, "kinetic_energy": "O 92%", "motion": "bends W₂O₈ groups"}, {"frequency_cm-1": 277, "symmetry": "Bu (⊥ b)", "relative_intensity": 3, "raman_active": false, "kinetic_energy": "O 70%, W 19%", "motion": "bends W₂O₈ groups"}, {"frequency_cm-1": 280, "symmetry": "Bg", "relative_intensity": null, "raman_active": true, "kinetic_energy": "O 88%", "motion": "bends W₂O₈ groups"}, {"frequency_cm-1": 282, "symmetry": "Ag", "relative_intensity": null, "raman_active": true, "kinetic_energy": "O 89%"}, {"frequency_cm-1": 288, "symmetry": "Bu (⊥ b)", "relative_intensity": 24, "raman_active": false, "kinetic_energy": "O 82%", "motion": "bends W₂O₈ groups"}, {"frequency_cm-1": 291, "symmetry": "Au (∥ b)", "relative_intensity": 0, "raman_active": false, "kinetic_energy": "O 92%", "motion": "bends W₂O₈ groups"}, {"frequency_cm-1": 310, "symmetry": "Bg", "relative_intensity": null, "raman_active": true, "kinetic_energy": "O 93%", "motion": "bends W₂O₈ groups"}, {"frequency_cm-1": 311, "symmetry": "Au (∥ b)", "relative_intensity": 0, "raman_active": false, "kinetic_energy": "O 93%", "motion": "bends W₂O₈ groups"}, {"frequency_cm-1": 323, "symmetry": "Ag", "relative_intensity": null, "raman_active": true, "kinetic_energy": "O 97%", "motion": "bends W₂O₈ groups"}, {"frequency_cm-1": 344, "symmetry": "Au (∥ b)", "relative_intensity": 16, "raman_active": false, "kinetic_energy": "O 85%", "motion": "bends W₂O₈ groups"}, {"frequency_cm-1": 356, "symmetry": "Bu (⊥ b)", "relative_intensity": 8, "raman_active": false, "kinetic_energy": "O 81%", "motion": "bends W₂O₈ groups"}, {"frequency_cm-1": 367, "symmetry": "Bg", "relative_intensity": null, "raman_active": true, "kinetic_energy": "O 90%", "motion": "bends W₂O₈ groups"}, {"frequency_cm-1": 370, "symmetry": "Ag", "relative_intensity": null, "raman_active": true, "kinetic_energy": "O 95%", "motion": "bends W₂O₈ groups"}, {"frequency_cm-1": 384, "symmetry": "Au (∥ b)", "relative_intensity": 6, "raman_active": false, "kinetic_energy": "O 98%", "motion": "bends W₂O₈ groups"}, {"frequency_cm-1": 389, "symmetry": "Bu (⊥ b)", "relative_intensity": 4, "raman_active": false, "kinetic_energy": "O 94%", "motion": "bends W₂O₈ groups"}, {"frequency_cm-1": 409, "symmetry": "Bg", "relative_intensity": null, "raman_active": true, "kinetic_energy": "O 89%", "motion": "bends W₂O₈ groups"}, {"frequency_cm-1": 420, "symmetry": "Ag", "relative_intensity": null, "raman_active": true, "kinetic_energy": "O 96%", "motion": "bends W₂O₈ groups"}, {"frequency_cm-1": 430, "symmetry": "Bu (⊥ b)", "relative_intensity": 7, "raman_active": false, "kinetic_energy": "O 98%", "motion": "bends W₂O₈ groups"}, {"frequency_cm-1": 449, "symmetry": "Au (∥ b)", "relative_intensity": 6, "raman_active": false, "kinetic_energy": "O 97%", "motion": "bends W₂O₈ groups"}, {"frequency_cm-1": 457, "symmetry": "Bu (⊥ b)", "relative_intensity": 16, "raman_active": false, "kinetic_energy": "O 93%", "motion": "stretches W–O"}, {"frequency_cm-1": 477, "symmetry": "Ag", "relative_intensity": null, "raman_active": true, "kinetic_energy": "O 100%", "motion": "bends W₂O₈ groups"}, {"frequency_cm-1": 477, "symmetry": "Bg", "relative_intensity": null, "raman_active": true, "kinetic_energy": "O 98%", "motion": "bends W₂O₈ groups"}, {"frequency_cm-1": 504, "symmetry": "Au (∥ b)", "relative_intensity": 19, "raman_active": false, "kinetic_energy": "O 97%", "motion": "stretches W–O"}, {"frequency_cm-1": 545, "symmetry": "Bg", "relative_intensity": null, "raman_active": true, "kinetic_energy": "O 100%", "motion": "stretches W–O antisymmetrically"}, {"frequency_cm-1": 548, "symmetry": "Ag", "relative_intensity": null, "raman_active": true, "kinetic_energy": "O 100%", "motion": "stretches W–O antisymmetrically"}, {"frequency_cm-1": 558, "symmetry": "Bu (⊥ b)", "relative_intensity": 97, "raman_active": false, "kinetic_energy": "O 91%", "motion": "stretches W–O"}, {"frequency_cm-1": 592, "symmetry": "Au (∥ b)", "relative_intensity": 3, "raman_active": false, "kinetic_energy": "O 93%", "motion": "stretches W–O"}, {"frequency_cm-1": 673, "symmetry": "Bg", "relative_intensity": null, "raman_active": true, "kinetic_energy": "O 96%", "motion": "stretches W–O"}, {"frequency_cm-1": 681, "symmetry": "Ag", "relative_intensity": null, "raman_active": true, "kinetic_energy": "O 97%", "motion": "stretches W–O"}, {"frequency_cm-1": 682, "symmetry": "Au (∥ b)", "relative_intensity": 46, "raman_active": false, "kinetic_energy": "O 94%", "motion": "stretches W–O antisymmetrically"}, {"frequency_cm-1": 684, "symmetry": "Bu (⊥ b)", "relative_intensity": 9, "raman_active": false, "kinetic_energy": "O 94%", "motion": "stretches W–O antisymmetrically"}, {"frequency_cm-1": 688, "symmetry": "Bg", "relative_intensity": null, "raman_active": true, "kinetic_energy": "O 95%", "motion": "stretches W–O"}, {"frequency_cm-1": 706, "symmetry": "Ag", "relative_intensity": null, "raman_active": true, "kinetic_energy": "O 96%", "motion": "stretches W–O"}, {"frequency_cm-1": 756, "symmetry": "Ag", "relative_intensity": null, "raman_active": true, "kinetic_energy": "O 91%", "motion": "stretches W–O antisymmetrically"}, {"frequency_cm-1": 760, "symmetry": "Bu (⊥ b)", "relative_intensity": 100, "raman_active": false, "kinetic_energy": "O 89%", "motion": "stretches W–O antisymmetrically"}, {"frequency_cm-1": 766, "symmetry": "Bg", "relative_intensity": null, "raman_active": true, "kinetic_energy": "O 91%", "motion": "stretches W–O antisymmetrically"}, {"frequency_cm-1": 827, "symmetry": "Bg", "relative_intensity": null, "raman_active": true, "kinetic_energy": "O 96%", "motion": "stretches W–O"}, {"frequency_cm-1": 839, "symmetry": "Au (∥ b)", "relative_intensity": 9, "raman_active": false, "kinetic_energy": "O 98%", "motion": "stretches W–O"}, {"frequency_cm-1": 841, "symmetry": "Bu (⊥ b)", "relative_intensity": 6, "raman_active": false, "kinetic_energy": "O 99%", "motion": "stretches W–O"}, {"frequency_cm-1": 874, "symmetry": "Ag", "relative_intensity": null, "raman_active": true, "kinetic_energy": "O 97%", "motion": "stretches W–O"}, {"frequency_cm-1": 884, "symmetry": "Au (∥ b)", "relative_intensity": 2, "raman_active": false, "kinetic_energy": "O 91%", "motion": "stretches W–O antisymmetrically"}]}, "structure": {"cell": {"a": 4.982, "b": 5.895, "c": 10.889, "beta": 113.73}, "sites": [["Y", "2e", 0, 0.1869, 0.25], ["Cu", "2f", 0.5, 0.7762, 0.25], ["W", "4g", 0.235, 0.323, 0.9833], ["O", "4g", 0.1502, 0.4164, 0.6138], ["O", "4g", 0.2122, 0.1317, 0.1064], ["O", "4g", 0.2734, 0.1358, 0.8612], ["O", "4g", 0.3498, 0.3869, 0.4067]], "relaxed_in": "r²SCAN", "starting_structure": "a measured one from the Crystallography Open Database"}, "ground_state": {"method": "r²SCAN", "program": "dft", "energy_above_hull_meV_per_atom": 16, "magnetic_order": "none"}, "notes_on_the_results": {"notes": ["The second strongest line, at 558 cm⁻¹, is 97% as strong as the strongest, so a small error could make them change places.", "The Born charges, as means over directions and each element's atoms, are 4.70 for Y, 0.81 for Cu, 5.86 for W and −2.15 for O. A line's dipole needn't follow from the mean Born charges, since their principal values run from 3.92 to 5.78 for Y, from 0.36 to 1.15 for Cu and from −4.52 to −0.77 for O."]}, "run_times": {"this_property": ["r²SCAN DFPT Γ-point phonons, permittivity and Born charges with their ground state (24 atoms, 80 k-points, further k-points of its own for the field's response): 2.3 min on 16 vCPUs (AMD EPYC).", "r²SCAN DFPT Γ-point phonons with their ground state (24 atoms, 336 k-points): 4.8 min on 16 vCPUs (AMD EPYC).", "Together these used 1.9 vCPU-hours."]}}